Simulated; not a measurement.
{"material": "amorphous SiO₂/largely crystalline HfO₂ with an oxide layer of Ba, at 10.9×10¹⁴ cations/cm²", "family": "thinner and thicker dipole layers between amorphous silica and largely crystalline hafnia", "design": {"dopant": "Ba", "codopant": null, "share": 50, "cations": 12}, "added_cations_1e14_per_cm2": {"Ba": 10.88}, "method": "Learned potentials made this structure. NEP89 quenched the two films, and PET-MAD relaxed them, and then, with every mass set to 25 u, melted the middle of the stack at 5000 K, held it at 3200 K for 4.5 ps, cooled it to 1400 K in 9 ps and then to 100 K, and relaxed it. r²SCAN at 500 eV (PAW, Γ point, dipole correction) then relaxed it for up to 12 steps, towards 0.12 eV/Å. Atoms tagged 0 stayed where the potentials put them, and those tagged 2 moved as one body. The undoped stacks' and crystalline oxides' values were calculated beforehand in the DFT code, with the same PAW files. A threshold shift is the vacuum step of a blank, which is the same stack with a layer of HfO₂, less this stack's. The blank's layer has as many cations as this one. What HSE06 adds to the blank is taken from a blank with eight. No cell was tested for whether bonds still join the silica to the hafnia.", "check_against_measurements": "At this dose the method failed its check. With La, Al and Y, mean shifts from the blank were 0.37 V off, where predicting no shift gives 0.29, though the three came out in the measured order. From the stack with no layer, which wasn't the check's zero, they were 0.20 V off. The measured values were interpolated or scaled from other doses, and the other elements and quantities are unchecked at this one. No measured shift was compared for Ba.", "limits": "There is no silicon channel, gate metal or fixed charge, and the layer was put at the interface by hand. The potentials have no explicit long-range electrostatics. PET-MAD's energies favour large dipoles more than r²SCAN's do, so it probably exaggerates differences between layers. The slab's free faces can set its gap. The melt's height is fixed by an assumed volume for each oxide, which the added thickness mostly repeats.", "note": "This is one small glass. Its step scatters from glass to glass by 0.6 to 1.2 V, depending on the layer, so only the mean of many is a prediction. A state's shares are as the DFT code divides it among the atoms, and another division would give other shares.", "zero_of_the_shifts": "The blank only adds HfO₂ to HfO₂, which should shift nothing, yet its vacuum step lies 0.41 ± 0.05 V from that of the stack with no layer, for an unknown cause. So the zero of these shifts is unsure by about that much, and those from the blank were mostly more negative than the measured ones.", "threshold_shift_of_all_cells_V": {"mean": -1.905, "standard_error": 0.092, "cells": 128, "mean_from_the_stack_with_no_layer": -1.495}, "r2SCAN": {"vacuum_step_hafnia_less_silica_eV": -0.102, "slab_gap_eV": 3.941, "highest_filled_state_shares": {"O": 0.95, "Si": 0.0, "Hf": 0.04, "Ba": 0.01}, "lowest_empty_state_shares": {"O": 0.57, "Si": 0.06, "Hf": 0.07, "Ba": 0.31}, "threshold_shift_V": -1.625, "largest_force_left_eV_per_angstrom": 0.07, "dopants": {"Ba": {"effective_coordination_number": 5.76, "oxygen_bond_angstrom": 2.701, "share_of_its_oxygens_on_Si": 0.52, "share_of_its_oxygens_on_Hf": 0.62}}, "Si_O_Si_bridges": 40, "oxygens_on_one_Si": 16, "O_O_bonds": 0}, "structure_from_the_learned_potentials": {"cell_angstrom": [10.5, 10.5, 31.0], "elements": "O O O Si O Si Si Si Si O O O Si O O Si O O Si O Si O O Si O Si O Si O Si O O O O O Si O O Si O Si O O O O O O Si O O O O O O O Si O Si Si Si Si O Si O O O O O Si O O O O Hf O Hf Hf O O O O O O O O O Hf Hf O O O Hf O Hf O O O O Hf O Hf O O O Hf O Hf Hf O O O O Hf Hf Hf O Hf Hf O Hf O O O Hf Hf Hf O O O Hf O Hf O O O O O O O O Hf O O O Ba O Ba Ba O Ba Ba O Ba Ba Ba Ba O Ba O O O Ba Ba O O O O O", "tags": "101001111001011111000011000010001111110101010010000100011110101101010100221221221222211121211122222122112111212212211112111122121221112121111222111111111111111111111111", "positions_angstrom": [[3.08, 5.581, 9.855], [8.64, 5.703, 7.421], [1.929, 9.733, 9.016], [5.654, 4.928, 6.611], [6.681, 10.021, 8.721], [5.326, 0.36, 8.587], [0.922, 7.418, 16.037], [3.839, 6.752, 10.796], [1.732, 4.908, 9.155], [6.353, 4.644, 8.058], [8.553, 8.902, 7.303], [9.594, 2.178, 10.379], [1.719, 0.686, 8.402], [6.972, 8.884, 11.544], [7.572, 6.24, 11.683], [8.349, 9.902, 11.53], [4.673, 0.823, 9.954], [7.837, 0.939, 11.858], [2.967, 1.622, 5.833], [2.766, 3.223, 5.522], [8.082, 9.222, 8.8], [2.188, 3.916, 7.891], [7.684, 7.711, 9.389], [0.636, 2.472, 10.701], [8.873, 7.211, 5.274], [7.969, 4.474, 8.268], [9.904, 9.843, 5.262], [2.728, 4.519, 6.476], [9.357, 9.404, 12.624], [0.227, 0.651, 5.803], [0.451, 7.987, 6.644], [4.494, 1.259, 5.34], [8.433, 3.734, 12.094], [8.993, 9.848, 9.993], [8.605, 4.789, 9.716], [3.214, 8.809, 8.727], [1.562, 1.641, 9.674], [0.462, 5.91, 15.72], [8.563, 2.838, 5.88], [0.956, 2.078, 12.233], [8.208, 5.837, 5.85], [6.919, 2.738, 10.178], [2.876, 1.287, 7.427], [1.724, 1.376, 14.837], [8.455, 3.114, 7.494], [5.592, 3.574, 5.746], [0.618, 8.601, 14.897], [9.53, 8.482, 6.09], [0.432, 0.506, 7.419], [6.58, 5.996, 5.803], [1.726, 0.815, 5.141], [3.428, 8.223, 10.228], [4.114, 5.325, 6.737], [0.811, 6.047, 8.43], [7.326, 1.817, 5.465], [7.232, 7.484, 16.627], [3.481, 2.258, 12.973], [2.124, 1.412, 13.219], [6.903, 7.404, 10.767], [1.43, 6.865, 7.178], [8.14, 2.405, 11.099], [1.761, 5.754, 6.027], [8.792, 5.172, 11.283], [1.048, 4.012, 10.299], [8.563, 4.352, 5.194], [5.441, 6.736, 10.491], [5.712, 1.647, 7.578], [4.372, 9.628, 7.984], [5.797, 2.002, 6.008], [7.316, 7.784, 15.007], [2.737, 7.598, 7.808], [9.898, 2.016, 5.499], [8.205, 3.037, 24.046], [9.678, 10.036, 25.43], [5.694, 4.377, 15.156], [9.68, 3.036, 25.43], [1.841, 8.286, 24.327], [7.075, 8.194, 22.227], [0.474, 4.784, 25.798], [2.954, 6.536, 24.043], [5.67, 7.436, 17.104], [5.675, 6.538, 23.849], [8.533, 1.287, 25.859], [3.282, 4.786, 25.857], [8.203, 6.539, 24.047], [0.909, 1.197, 21.936], [6.161, 3.216, 21.6], [2.408, 9.794, 15.261], [0.474, 8.287, 25.801], [8.707, 7.157, 19.54], [5.674, 10.036, 23.849], [6.764, 10.056, 21.202], [6.261, 6.424, 20.487], [0.869, 6.56, 21.694], [0.428, 3.035, 23.842], [5.722, 1.286, 25.806], [2.956, 3.036, 24.042], [8.534, 8.288, 25.859], [4.428, 3.035, 25.433], [6.682, 0.412, 19.395], [7.091, 1.287, 24.334], [3.281, 1.287, 25.856], [4.875, 2.274, 16.905], [1.482, 3.338, 19.998], [7.093, 4.787, 24.333], [7.062, 3.224, 19.878], [5.109, 7.298, 21.733], [0.124, 9.729, 21.72], [0.425, 10.035, 23.843], [9.449, 0.369, 18.037], [0.426, 6.537, 23.844], [8.534, 4.789, 25.858], [9.438, 8.917, 18.775], [7.089, 8.288, 24.336], [1.843, 4.784, 24.327], [9.594, 2.411, 20.142], [6.431, 2.701, 15.88], [2.894, 4.734, 20.142], [1.69, 4.708, 22.206], [4.425, 10.036, 25.433], [1.67, 8.392, 22.222], [8.778, 9.936, 20.684], [9.726, 5.117, 21.396], [8.196, 6.523, 21.37], [1.842, 1.286, 24.326], [9.679, 6.537, 25.43], [3.458, 6.49, 21.078], [5.723, 4.785, 25.803], [0.72, 9.402, 19.821], [4.426, 6.535, 25.433], [5.677, 3.035, 23.848], [8.16, 1.726, 18.97], [1.266, 6.208, 19.797], [0.239, 7.921, 17.465], [3.281, 8.286, 25.855], [5.009, 9.065, 20.849], [0.473, 1.287, 25.798], [6.81, 1.319, 22.155], [7.97, 6.062, 16.887], [9.732, 7.801, 21.888], [0.276, 3.157, 21.58], [2.953, 10.036, 24.043], [8.202, 10.037, 24.046], [5.721, 8.286, 25.808], [8.719, 5.677, 14.396], [4.434, 3.671, 20.857], [1.344, 1.142, 18.765], [8.869, 10.133, 15.138], [2.548, 7.629, 16.076], [4.562, 3.23, 10.374], [3.106, 3.663, 15.784], [6.706, 1.082, 14.847], [4.751, 6.932, 14.614], [0.992, 8.134, 12.062], [5.944, 4.999, 18.322], [5.142, 0.224, 12.758], [2.308, 10.301, 12.994], [9.952, 5.191, 18.337], [10.074, 5.866, 11.887], [7.113, 4.824, 22.276], [3.431, 6.635, 12.31], [2.85, 7.944, 18.742], [5.364, 10.169, 17.177], [7.945, 8.792, 17.323], [7.916, 2.792, 17.249], [2.709, 10.258, 17.134], [4.256, 9.489, 14.815], [3.355, 4.961, 18.258]]}, "structure_after_r2SCAN": {"cell_angstrom": [10.5, 10.5, 31.0], "elements": "O O O Si O Si Si Si Si O O O Si O O Si O O Si O Si O O Si O Si O Si O Si O O O O O Si O O Si O Si O O O O O O Si O O O O O O O Si O Si Si Si Si O Si O O O O O Si O O O O Hf O Hf Hf O O O O O O O O O Hf Hf O O O Hf O Hf O O O O Hf O Hf O O O Hf O Hf Hf O O O O Hf Hf Hf O Hf Hf O Hf O O O Hf Hf Hf O O O Hf O Hf O O O O O O O O Hf O O O Ba O Ba Ba O Ba Ba O Ba Ba Ba Ba O Ba O O O Ba Ba O O O O O", "tags": "101001111001011111000011000010001111110101010010000100011110101101010100221221221222211121211122222122112111212212211112111122121221112121111222111111111111111111111111", "positions_angstrom": [[3.13, 5.589, 9.791], [8.64, 5.703, 7.421], [1.935, 9.732, 9.011], [5.654, 4.928, 6.611], [6.681, 10.021, 8.721], [5.331, 0.374, 8.588], [1.123, 7.351, 15.804], [3.876, 6.745, 10.756], [1.758, 4.915, 9.146], [6.353, 4.644, 8.058], [8.553, 8.902, 7.303], [9.641, 2.201, 10.332], [1.719, 0.686, 8.402], [7.067, 8.879, 11.532], [7.592, 6.216, 11.664], [8.429, 9.919, 11.488], [4.676, 0.854, 9.944], [7.892, 0.945, 11.787], [2.967, 1.622, 5.833], [2.766, 3.223, 5.522], [8.082, 9.222, 8.8], [2.188, 3.916, 7.891], [7.719, 7.704, 9.376], [0.674, 2.486, 10.69], [8.873, 7.211, 5.274], [7.969, 4.474, 8.268], [9.904, 9.843, 5.262], [2.728, 4.519, 6.476], [9.489, 9.458, 12.536], [0.227, 0.651, 5.803], [0.451, 7.987, 6.644], [4.494, 1.259, 5.34], [8.485, 3.722, 12.056], [9.03, 9.861, 9.94], [8.633, 4.793, 9.693], [3.222, 8.812, 8.72], [1.591, 1.642, 9.67], [0.694, 5.828, 15.516], [8.563, 2.838, 5.88], [0.992, 2.09, 12.22], [8.208, 5.837, 5.85], [6.952, 2.754, 10.138], [2.876, 1.287, 7.427], [1.86, 1.365, 14.763], [8.455, 3.114, 7.494], [5.592, 3.574, 5.746], [0.787, 8.52, 14.662], [9.53, 8.482, 6.09], [0.432, 0.506, 7.419], [6.58, 5.996, 5.803], [1.726, 0.815, 5.141], [3.448, 8.218, 10.212], [4.114, 5.325, 6.737], [0.811, 6.047, 8.43], [7.326, 1.817, 5.465], [7.424, 7.472, 16.469], [3.539, 2.3, 12.86], [2.206, 1.42, 13.152], [6.956, 7.403, 10.761], [1.43, 6.865, 7.178], [8.183, 2.411, 11.045], [1.761, 5.754, 6.027], [8.818, 5.167, 11.257], [1.108, 4.024, 10.31], [8.563, 4.352, 5.194], [5.481, 6.774, 10.482], [5.712, 1.647, 7.578], [4.378, 9.64, 7.985], [5.797, 2.002, 6.008], [7.544, 7.739, 14.85], [2.737, 7.598, 7.808], [9.898, 2.016, 5.499], [8.463, 3.018, 23.732], [9.936, 10.017, 25.117], [6.083, 4.375, 14.79], [9.938, 3.017, 25.117], [2.099, 8.267, 24.014], [7.328, 8.179, 21.918], [0.732, 4.765, 25.484], [3.212, 6.517, 23.729], [5.851, 7.429, 16.899], [5.933, 6.519, 23.535], [8.791, 1.268, 25.545], [3.54, 4.767, 25.543], [8.461, 6.52, 23.733], [1.159, 1.181, 21.621], [6.412, 3.19, 21.302], [2.601, 9.709, 15.07], [0.732, 8.268, 25.488], [9.011, 7.116, 19.291], [5.932, 10.017, 23.536], [7.001, 10.037, 20.909], [6.542, 6.403, 20.191], [1.111, 6.544, 21.401], [0.686, 3.016, 23.529], [5.98, 1.266, 25.492], [3.214, 3.017, 23.729], [8.792, 8.269, 25.546], [4.686, 3.016, 25.119], [6.92, 0.414, 19.116], [7.349, 1.268, 24.021], [3.539, 1.268, 25.542], [5.1, 2.341, 16.621], [1.731, 3.321, 19.691], [7.351, 4.768, 24.019], [7.334, 3.206, 19.589], [5.376, 7.271, 21.428], [0.383, 9.711, 21.426], [0.683, 10.016, 23.53], [9.692, 0.339, 17.745], [0.684, 6.518, 23.53], [8.792, 4.77, 25.544], [9.687, 8.883, 18.536], [7.347, 8.268, 24.022], [2.101, 4.765, 24.014], [9.863, 2.41, 19.816], [6.666, 2.678, 15.591], [3.143, 4.711, 19.839], [1.961, 4.69, 21.886], [4.683, 10.016, 25.12], [1.937, 8.372, 21.899], [9.024, 9.92, 20.393], [9.981, 5.085, 21.102], [8.457, 6.499, 21.104], [2.1, 1.267, 24.013], [9.937, 6.518, 25.117], [3.751, 6.459, 20.741], [5.981, 4.766, 25.489], [0.975, 9.386, 19.529], [4.684, 6.516, 25.119], [5.935, 3.016, 23.535], [8.414, 1.704, 18.683], [1.525, 6.187, 19.507], [0.444, 7.879, 17.207], [3.539, 8.267, 25.541], [5.262, 9.036, 20.526], [0.731, 1.268, 25.485], [7.069, 1.302, 21.846], [8.159, 6.056, 16.76], [9.984, 7.795, 21.612], [0.538, 3.144, 21.278], [3.211, 10.017, 23.73], [8.46, 10.018, 23.733], [5.979, 8.267, 25.494], [8.854, 5.536, 14.351], [4.703, 3.649, 20.516], [1.571, 1.135, 18.474], [9.099, 10.136, 15.048], [2.746, 7.597, 15.823], [4.58, 3.266, 10.497], [3.282, 3.715, 15.557], [6.866, 0.999, 14.643], [5.027, 6.907, 14.425], [1.049, 8.1, 11.994], [6.154, 4.928, 18.078], [5.244, 0.237, 12.617], [2.422, 10.325, 12.876], [10.19, 5.127, 18.134], [10.112, 5.863, 11.819], [7.366, 4.793, 21.969], [3.456, 6.568, 12.257], [3.12, 7.941, 18.5], [5.588, 10.19, 16.94], [8.121, 8.782, 17.165], [8.162, 2.738, 16.938], [2.968, 10.206, 16.91], [4.442, 9.438, 14.594], [3.569, 4.925, 17.942]]}, "run_times": ["melt and quench of 2 cells with the learned potential PET-MAD, 64 runs (168 atoms): 2,013 to 5,289 s each on 4 vCPUs (AMD EPYC, Intel Xeon).", "r²SCAN relaxation, 127 runs (168 atoms): 137 to 1,746 s each on 16 vCPUs (AMD EPYC, Intel Xeon).", "HSE06 single point, 4 runs (168 atoms): 495 to 1,125 s each on 16 vCPUs (AMD EPYC, Intel Xeon).", "r²SCAN relaxation (168 atoms): 643 s on 16 vCPUs (AMD EPYC)."]}